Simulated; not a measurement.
{"formula": "Sr3PdGa10O20", "space_group": "C2/m", "property": "relaxed structure and formation energy", "method": {"name": "r²SCAN", "program": "dft", "known_error": "On oxides and halides in our tests, it missed measured formation enthalpies by 0.07 eV per atom and volumes by 1% on average. Its competing phases and elements may have used any of our builds. Put on one zero, their energies agreed within 0.13 meV per atom in nine of ten, but about one magnetic run in fifty ended in another state."}, "notes": ["A learned potential took the relaxation's first steps, and DFT finished it. No distortion of lower symmetry was looked for, except any that an order of spins or orbitals brings, so the crystal may be unstable against one.", "The hull is built from a list of measured and predicted phases of these elements, in the same method. Most of those were relaxed by a learned potential and then loosely by DFT, which in a few left the potential's cell as it was.", "In our tests the cohesive energies of 22 transition metals missed by 0.4 eV per atom on average, and a compound carries its elements' errors in proportion.", "A label such as Sr1 counts that element's sites, in the structure's order.", "Our list of phases has no other structure of this formula, so none was compared.", "In our tests on compounds of Rh, Ir, Pd, Pt or Au with oxygen or a halogen, the gap in r²SCAN was typically 30 to 50% narrower than HSE06's, which may itself be too wide."], "values": {"formation_energy_eV_per_atom": -2.192, "energy_above_hull_meV_per_atom": 0, "cohesive_energy_eV_per_atom": 4.98, "band_gap_eV": 2.45, "gap_is_direct": false, "least_direct_gap_eV": 2.48, "density_g_per_cm3": 5.24, "volume_Å3_per_atom": 12.93, "magnetic_order": "none", "dimensions_of_bonding": 3, "is_polar": false, "nearest_neighbours_Å": {"Ga–O": 1.81, "Pd–O": 1.98, "Sr–O": 2.46}, "neighbours": {"Sr1": "6 O (2 at 2.50 and 4 at 2.71 Å) [SrO₆ octahedron, angles 74 to 106°; 2 more O at 3.37 Å]", "Sr2": "7 O (5 at 2.46 to 2.67 and 2 at 3.08 Å) [1 more O at 3.29 Å]", "Pd": "6 O (2 at 1.98 and 4 at 2.00 Å) [PdO₆ octahedron, angles 82 to 98°]", "Ga1": "6 O (2 at 1.94, 2 at 1.97 and 2 at 2.03 Å) [GaO₆ octahedron, angles 81 to 94°]", "Ga2 and Ga3": "4 O at 1.81 to 1.86 Å [GaO₄ tetrahedron, angles 103 to 123°]", "O1 and O6": "2 Ga at 1.81 to 1.83 Å (120 to 135° apart) and 1 Sr at 2.50 to 2.51 Å", "O2": "1 Pd at 1.98 Å, 2 Ga at 2.03 Å and 1 Sr at 2.46 Å", "O3": "2 Ga at 1.85 and 1.97 Å, 1 Pd at 2.00 Å and 1 Sr at 3.08 Å", "O4": "3 Ga (1 at 1.85, 1 at 1.86 and 1 at 1.94 Å)", "O5": "2 Ga at 1.84 and 1.86 Å (118° apart) and 2 Sr at 2.67 and 2.71 Å"}, "shortest_distances_of_other_pairs_Å": {"Pd–Ga": 3.0, "Ga–Ga": 3.02, "Sr–Ga": 3.57}, "lowest_mixture_of_other_formulas": [{"formula": "SrGa12O19", "space_group": "P6_3mc", "share_of_atoms": 0.502, "formation_energy_eV_per_atom": -2.172, "structure_is_from": "the Materials Project"}, {"formula": "SrGa2O4", "space_group": "P2_1/c", "share_of_atoms": 0.371, "formation_energy_eV_per_atom": -2.46, "structure_is_from": "the Materials Project"}, {"formula": "Sr2Pd3O8", "space_group": "C2/m", "share_of_atoms": 0.128, "formation_energy_eV_per_atom": -1.389, "structure_is_from": "Alexandria"}], "energy_above_that_mixture_meV_per_atom": -13}, "structure": {"cell": {"a": 15.509, "b": 11.621, "c": 5.153, "beta": 108.75}, "sites": [["Sr", "2a", 0, 0, 0], ["Sr", "4i", 0.2749, 0, 0.291], ["Pd", "2b", 0, 0.5, 0], ["Ga", "4h", 0, 0.3672, 0.5], ["Ga", "8j", 0.1385, 0.2838, 0.168], ["Ga", "8j", 0.1424, 0.1361, 0.6549], ["O", "4i", 0.0943, 0, 0.4948], ["O", "4i", 0.4326, 0, 0.6019], ["O", "8j", 0.0752, 0.382, 0.8876], ["O", "8j", 0.0802, 0.2528, 0.4248], ["O", "8j", 0.1408, 0.1407, 0.011], ["O", "8j", 0.2407, 0.3632, 0.3493]], "relaxed_in": "r²SCAN", "before_relaxation": {"source": "a guess, made by putting other elements into another crystal's structure, and relaxing or resizing it with learned potentials", "space_group": "C2/m", "cell": {"a": 15.508, "b": 11.604, "c": 5.151, "beta": 108.8}, "sites": [["Sr", "2a", 0, 0, 0], ["Sr", "4i", 0.2751, 0, 0.2868], ["Pd", "2b", 0, 0.5, 0], ["Ga", "4h", 0, 0.3672, 0.5], ["Ga", "8j", 0.1389, 0.284, 0.1685], ["Ga", "8j", 0.1423, 0.1361, 0.6542], ["O", "4i", 0.0935, 0, 0.4955], ["O", "4i", 0.4325, 0, 0.6021], ["O", "8j", 0.0763, 0.3825, 0.888], ["O", "8j", 0.0795, 0.2523, 0.4222], ["O", "8j", 0.1411, 0.1407, 0.0108], ["O", "8j", 0.241, 0.3636, 0.3524]]}}, "notes_on_the_results": {"notes": ["Through its 6 O, Sr1 shares edges with 2 Sr, and corners with 12 Ga. Through its 7 O, Sr2 shares edges with 1 Sr, 1 Pd and 2 Ga, and corners with 1 Pd and 10 Ga. Through its 6 O, Pd shares edges with 2 Sr and 4 Ga, and corners with 2 Sr and 4 Ga. Through its 6 O, Ga1 shares edges with 2 Sr, 2 Pd and 1 Ga, and corners with 6 Ga (Ga–O–Ga 120 to 137°). Through its 4 O, Ga2 shares corners with 4 Sr, 1 Pd and 5 Ga (Ga–O–Ga 109 to 137°). Through its 4 O, Ga3 shares corners with 4 Sr and 5 Ga (Ga–O–Ga 109 to 135°).", "The formation energy is relative to fcc Sr (ferromagnetic in r²SCAN, unlike the real metal; the moments lower that metal by about 8 meV per Sr atom), fcc Pd (ferromagnetic in r²SCAN, unlike the real metal; the moments lower that metal by about 10 meV per Pd atom), α-Ga and O₂ molecules.", "The relaxed crystal is itself among the listed phases, one built by analogy with a form of Sr₃Ga₁₀TiO₂₀.", "No moments survive from a start with parallel spins.", "The band gap is indirect, from the zone-boundary point k = (1, 0, −0.5) to the zone-boundary point k = (0.5, 0.5, 0). The least direct gap lies at the zone-boundary point k = (0.5, 0.5, −0.5). Here k is in the reciprocal axes of the conventional cell."]}, "run_times": {"relaxation_and_ground_state": ["The learned potential PET-MAD, first guess at the structure, which DFT may not use (34 atoms): 19 s on 4 vCPUs (AMD EPYC).", "r²SCAN single point, 2 runs (34 atoms): 14 s (24 k-points, spin-polarised) and 17 s (105 k-points) on 16 vCPUs (AMD EPYC).", "r²SCAN relaxation (34 atoms, 24 k-points, 7 steps): 19 s on 16 vCPUs (AMD EPYC).", "r²SCAN single point with band energies, 3 runs (34 atoms, 24 k-points): from 26 s (bands at 60 k-points) to 30 s (bands at 78 k-points) on 16 vCPUs, summing to 82 s.", "Together these used 36 vCPU-minutes."]}}